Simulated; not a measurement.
{"formula": "BaCa2RhO5", "space_group": "Immm", "property": "a calculation that gave no result", "of": {"calculation": "the phonons' Boltzmann equation", "settings": {"functional": "r2SCAN", "temperature": 300, "grain": 100}}, "method": {"name": "the phonons' Boltzmann equation, for the crystal as relaxed in r²SCAN", "program": "dft"}, "notes": ["The remaining notes are on the crystal's structure and ground state.", "r²SCAN can choose the wrong magnetic order, or give one to a crystal that really has none."], "caution": "Some of these results are doubtful; see the notes after them.", "structure": {"cell": {"a": 3.774, "b": 5.823, "c": 11.277}, "sites": [["Ba", "2a", 0, 0, 0], ["Ca", "4j", 0.5, 0, 0.2862], ["Rh", "2c", 0.5, 0.5, 0], ["O", "2d", 0.5, 0, 0.5], ["O", "8l", 0, 0.2344, 0.3648]], "relaxed_in": "r²SCAN", "starting_structure": "a calculated one, made by putting other elements into a structure from the Materials Project or the Crystallography Open Database and relaxing it with the learned potential PET-OMat"}, "ground_state": {"method": "r²SCAN", "program": "dft", "energy_above_hull_meV_per_atom": 17, "magnetic_order": "antiferromagnetic"}, "notes_on_the_results": {"notes": ["Those differ slightly, which adds to the error of any difference between the runs, and can by itself fail a check.", "The conductivity isn't settled, since in 2 of the first 2 pairs of displaced supercells the electrons settled with other magnetic moments than the crystal's at rest.", "The remaining notes are on the crystal's structure and ground state.", "In its magnetic order, a distortion shifts atoms by up to 0.02 Å, which is averaged out in the structure that is given.", "Without a U, the gap in r²SCAN of a compound with moments on an open d shell can be several times too narrow.", "The ground state leaves out spin–orbit coupling, which is strong on Rh, and can change or remove the moments, and with them the order and any gap."]}, "run_times": {"this_calculation": ["Drawing of randomly displaced supercells: 3 s on 4 vCPUs (AMD EPYC).", "r²SCAN single point, with its SCF unconverged (180 atoms, 8 k-points, spin-polarised): 1.8 h on 16 vCPUs (AMD EPYC).", "r²SCAN single point (180 atoms, 8 k-points, spin-polarised): 7.0 h on 32 vCPUs (Intel Xeon).", "r²SCAN single point (108 atoms, 18 k-points, spin-polarised): 49 min on 16 vCPUs (AMD EPYC).", "r²SCAN single point, 2 runs (spin-polarised): 4.5 min (180 atoms, 8 k-points) and 4.9 min (108 atoms, 18 k-points) on 16 vCPUs (AMD EPYC).", "Together these used 268 vCPU-hours."]}}